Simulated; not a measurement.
{"formula": "Na4CoO4", "space_group": "P-1", "property": "Bader charges", "method": {"name": "r²SCAN+U (U = 2.3 eV on Co), with Bader's analysis of the density", "program": "our DFT code", "known_error": "In our tests on over 100 crystals, our DFT code's and VASP's mean charges of an element differed by 0.01 e in the median, and by about 0.3 e at most, in perchlorates, where our DFT code's match a calculation with all the electrons."}, "notes": ["A Bader charge is not an oxidation state: in a salt it's usually smaller, and in an alloy it also counts how the atoms share the space.", "Our own script averages the atoms' charges, and gives any maximum of the density on a bond between two like atoms of a non-metal or metalloid to those atoms.", "The remaining notes are on the crystal's structure and ground state.", "In our tests on oxides, the gap in r²SCAN with a U missed measured ones by 0.5 eV on average, and was about as often too wide as too narrow.", "r²SCAN+U can choose the wrong magnetic order, or give one to a crystal that really has none."], "structure": {"cell": {"a": 5.656, "b": 5.673, "c": 8.595, "alpha": 71.4, "beta": 80.84, "gamma": 68.28}, "sites": [["Na", "2i", 0.2318, 0.4789, 0.0698], ["Na", "2i", 0.2488, 0.2382, 0.4863], ["Na", "2i", 0.244, 0.6002, 0.6802], ["Na", "2i", 0.2582, 0.0516, 0.8971], ["Co", "2i", 0.2199, 0.843, 0.2543], ["O", "2i", 0.0223, 0.1664, 0.1386], ["O", "2i", 0.0265, 0.6337, 0.3041], ["O", "2i", 0.3539, 0.8458, 0.4279], ["O", "2i", 0.4757, 0.7061, 0.1174]], "relaxed_in": "r²SCAN+U (U = 2.3 eV on Co)", "starting_structure": "a calculated one from the Open Quantum Materials Database"}, "values": {"mean_charges_e": {"Na": 0.86, "Co": 1.67, "O": -1.28}, "mean_basin_volumes_Å3": {"Na": 8.9, "Co": 9.5, "O": 19.0}}, "ground_state": {"method": "r²SCAN+U", "program": "our DFT code", "energy_above_hull_meV_per_atom": 0, "magnetic_order": "antiferromagnetic"}, "run_times": {"this_property": ["Our DFT code, r²SCAN+U single point with Bader charges (36 atoms, 84 k-points, spin-polarised): 1.9 min on 16 vCPUs (AMD EPYC)."]}}